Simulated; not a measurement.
{"formula": "Mn5Co24", "space_group": "I-43m", "property": "magnetocrystalline anisotropy and orbital moments", "method": {"name": "r²SCAN with spin–orbit coupling, by second variation with a local stand-in for r²SCAN's exchange–correlation kernel in the spins' response", "program": "dft", "known_error": "We haven't tested its orbital moments against measurements."}, "notes": ["Orbital moments are means over a site's atoms, within atomic spheres, in second variation, and positive where parallel to the atom's spin.", "The finest k-mesh has 125 points, with 181 empty bands and a smearing of 0.1 eV.", "An element's sites are numbered as they come in the structure.", "The remaining notes are on the crystal's structure and ground state.", "r²SCAN puts the magnetic metals Cr, Fe and Co too low in energy beside many of their compounds, so one that has been made can seem unstable, most of all where that element is among its competing phases.", "r²SCAN can give a metal moments that are too large, or that the real one lacks, and can choose the wrong order."], "structure": {"cell": {"a": 8.701}, "sites": [["Mn", "2a", 0, 0, 0], ["Mn", "8c", 0.1852, 0.1852, 0.1852], ["Co", "24g", 0.0917, 0.0917, 0.7171], ["Co", "24g", 0.1404, 0.1404, 0.4638]], "relaxed_in": "r²SCAN", "starting_structure": "a calculated one from the Alexandria database"}, "values": {"anisotropy_constant_MJ_per_m3": null, "spin_magnetisation_T": 2.2, "orbital_moments_μB": {"spins along a": {"Mn1": 0.006, "Mn2": 0.012, "Co1": 0.075, "Co2": 0.079}}}, "ground_state": {"method": "r²SCAN", "program": "dft", "energy_above_hull_meV_per_atom": 17, "magnetic_order": "ferromagnetic"}, "notes_on_the_results": {"notes": ["Spin–orbit coupling is added to the collinear state by second variation. In r²SCAN the spin moments within atomic spheres are Mn1 3.72, Mn2 3.55, Co1 1.99, Co2 1.97 μB.", "The crystal and its order are cubic, so to second order in the coupling no direction is favoured. The fourth-order constant that is left isn't calculated. In a metal it is usually some hundredths of a MJ/m³, but can be much more where an atom has a large orbital moment."]}, "run_times": {"this_property": ["r²SCAN single point with force-theorem magnetic anisotropy (29 atoms, 5×5×5 k-mesh, spin-polarised): 2.2 min on 16 vCPUs (AMD EPYC)."]}}